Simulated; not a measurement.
{"formula": "Nb2Te3Se", "space_group": "P-6m2", "property": "plasma frequency and Fermi velocity", "method": {"name": "r²SCAN+rVV10", "program": "The DFT code and BoltzTraP2 26.3.1", "known_error": "In our tests on 28 metals, its plasma frequencies missed the measured ones by 13% in the median and were mostly too high, most of all in the magnets Fe and FeSn, at 1.7 and 2.6 times the measured."}, "notes": ["BoltzTraP2 interpolated the bands from 381 irreducible k-points. The sums over the Fermi surface are at 300 K, without spin–orbit coupling. The plasma frequency is Drude's, unscreened. All electrons are taken to have one mean free path λ, which isn't calculated. Correlations that make electrons heavier are left out.", "These are the figures of the magnetic order that is given, and can change much with that order.", "The remaining notes are on the crystal's structure and ground state.", "r²SCAN+rVV10 can give a metal moments that are too large, or that the real one lacks, and can choose the wrong order."], "caution": "The crystal's structure or ground state is in some doubt; see the notes after the results.", "values": {"plasma_frequency_eV": 1.44, "rms_fermi_velocity_1e5_m_per_s": 2.25, "resistivity_times_mean_free_path_1e-16_ohm_m2": 59.6, "lowest_plasma_frequency_eV": 0.79, "highest_plasma_frequency_eV": 1.67, "resistivity_times_mean_free_path_along_best_axis_1e-16_ohm_m2": 44.6, "resistivity_times_mean_free_path_along_worst_axis_1e-16_ohm_m2": 182, "spin_polarisation_of_current_percent": 2}, "structure": {"cell": {"a": 3.637, "c": 27.643}, "sites": [["Nb", "1a", 0, 0, 0], ["Nb", "1b", 0, 0, 0.5], ["Nb", "2h", "1/3", "2/3", 0.2434], ["Te", "2g", 0, 0, 0.1765], ["Te", "2g", 0, 0, 0.3103], ["Te", "2h", "1/3", "2/3", 0.4331], ["Se", "2h", "1/3", "2/3", 0.0585]], "relaxed_in": "r²SCAN+rVV10", "starting_structure": "a calculated one from the Alexandria database"}, "ground_state": {"method": "r²SCAN+rVV10", "program": "dft", "energy_above_hull_meV_per_atom": 27, "magnetic_order": "ferromagnetic", "kind_of_order_is_decided_in_this_method": false}, "notes_on_the_results": {"notes": ["The plasma frequency is 1.67 eV in the ab plane and 0.79 along c, with a root mean square of 1.44.", "The resistivity times λ is 44.6 × 10⁻¹⁶ Ω m² in the ab plane and 182 along c, with a harmonic mean of 59.6.", "The mean plasma frequency is 1.03 eV for the majority spin and 1.01 eV for the minority spin, which add in squares. In these sums the two spins have 0.14 and 0.28 states per eV and atom, with root-mean-square velocities of 2.79 and 1.92 × 10⁵ m/s. With one relaxation time, the current's spin polarisation is 2%, in favour of the majority spin.", "The remaining notes are on the crystal's structure and ground state.", "The magnetic order is undecided, since the lowest states are too close to rank with confidence."]}, "run_times": {"this_property": ["r²SCAN+rVV10 single point with band energies, 7 runs (12 atoms, 392 k-points, spin-polarised): from 32 s (bands at 42 k-points) to 2.1 min (bands at 320 k-points) on 16 vCPUs (AMD EPYC), summing to 10 min.", "BoltzTraP2, band interpolation and Boltzmann transport, 4 runs (12 atoms, 14 bands): from 4 s (42 irreducible k-points) to 4 s (381 irreducible k-points) on 4 vCPUs, summing to 16 s.", "Together these used 2.7 vCPU-hours."]}}